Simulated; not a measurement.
{"formula": "ZrSi", "space_group": "Pnma", "property": "electron–phonon coupling and superconductivity", "method": {"name": "Harmonic phonons and their coupling to the electrons by linear response in r²SCAN, without spin–orbit coupling, and then the isotropic Eliashberg equations, with an assumed μ* of 0.13, the conventional value (arXiv:cond-mat/9604124), which we take at the phonons' root mean square energy", "program": "dft", "known_error": "In our tests on 39 superconductors it gave 0.3 to 5.5 times the measured transition temperature, and typically 1.3 times, on 20 its λ was typically 1.5 times the value inferred from experiment, and a few metals that hardly superconduct, or don't, got transitions of up to 12 K."}, "notes": ["The mesh of phonons stands for a supercell 11 Å wide. The electrons' smearing of 0.4 eV, with which the phonons were calculated, can hide a weak charge-density wave. For the sums over the Fermi surface, the phonons and their coupling were interpolated onto a much denser mesh.", "A transition temperature of zero means that none was found down to 0.1 K."], "values": {"electron_phonon_coupling_lambda": 0.15, "lambda_by_the_element_that_moves": {"Zr": 0.09, "Si": 0.06}, "three_lowest_branches_share_of_lambda_percent": 15, "most_strongly_coupled_share_of_the_zone_that_gives_half_of_lambda_percent": 30, "superconducting_temperature_K": 0.0, "superconducting_temperature_at_other_mu_star_K": {"0.10": 0, "0.16": 0}, "superconducting_temperature_anisotropic_K": 0.0, "sommerfeld_coefficient_with_phonon_enhancement_mJ_per_K2_per_mol_of_formula_units": 1.2, "states_of_both_spins_at_fermi_level_per_eV_per_atom": 0.22, "plasma_energy_eV": 2.8, "root_mean_square_fermi_speed_1e6_m_per_s": 0.5, "coupling_weighted_logarithmic_mean_phonon_energy_meV": 26, "coupling_weighted_root_mean_square_phonon_energy_meV": 30, "lambda_times_mean_square_phonon_energy_meV2": 140, "phonon_energy_below_which_half_of_lambda_lies_meV": 23, "highest_phonon_energy_meV": 50}, "structure": {"cell": {"a": 7.006, "b": 3.794, "c": 5.317}, "sites": [["Zr", "4c", 0.1755, 0.25, 0.125], ["Si", "4c", 0.0428, 0.25, 0.637]], "relaxed_in": "r²SCAN", "starting_structure": "a calculated one from the Materials Project"}, "ground_state": {"method": "r²SCAN", "program": "dft", "energy_above_hull_meV_per_atom": 0, "magnetic_order": "none"}, "notes_on_the_results": {"notes": ["With an eighth of the points on the mesh for the Fermi surface, λ comes out 7% lower. That is usually mostly the coarser mesh's own error, and no error bar. The full mesh's density of states is within 3% of the converged one. The phonons' own mesh wasn't refined. At q = (0, 0.5, 0), q = (0, 0.5, 0.5), q = (0.5, 0, 0), q = (0.5, 0, 0.5), q = (0.5, 0.5, 0) and q = (0.5, 0.5, 0.5) in the reciprocal axes of the cell that is given, where a distortion would double the primitive cell, the phonons are merely interpolated, so an instability there could be missed."]}, "run_times": {"this_property": ["r²SCAN single point, 2 runs (8 atoms): 4 s (72 k-points) and 15 s (630 k-points) on 4 vCPUs (AMD EPYC).", "r²SCAN relaxation (8 atoms, 280 k-points, 3 steps): 8 s on 16 vCPUs (AMD EPYC).", "r²SCAN DFPT electron–phonon coupling with its ground state, Boltzmann resistivity and Eliashberg equations (8 atoms, 324 k-points, 12-point q-mesh, 6,144-point fine k- and q-mesh): 36 min on 60 vCPUs (Intel Xeon).", "Together these used 37 vCPU-hours."]}}